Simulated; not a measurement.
{"formula": "Mn2Ti3O8", "space_group": "C2/m", "property": "phonon spectrum", "method": {"name": "harmonic phonons by finite displacements in r²SCAN+U", "program": "The DFT code for the forces and phonopy 4.13 for the dynamical matrices, with our own scripts for the force constants, their interpolation and the sums", "known_error": "In our tests of r²SCAN on magnetic insulators, mostly with a U, the highest optical frequency at Γ, without any longitudinal shift, was typically 1% from the measured one and at worst 35% (17 crystals), and the entropy, which lacks the spins' part, up to 22% too low (4). Those tests had phonopy's usual interpolation, and not this one, which hasn't been tested against measurement. It's least sure for the softest sound waves, which it can make too stiff or too soft, and so for the displacements, above all in layers, chains or molecules."}, "notes": ["The force constants are from frozen waves at 9 distinct wavevectors, on a superlattice that is at least 11 Å across.", "The LO–TO splitting is from Born charges and ε∞ found by perturbation theory with PBEsol+U, on the crystal as relaxed in PBEsol+U, with a U of 3.9 eV on Mn, so the longitudinal modes and the highest frequency are less sure than the rest.", "The optical frequencies at Γ are without the shift of the longitudinal modes.", "The sums over the modes are given whether or not the crystal survives to each temperature, and leave out anharmonicity, thermal expansion and the spins' part.", "An instability between the calculated wavevectors could be missed, as could a weak one to a uniform strain.", "The Debye temperature is that of a Debye spectrum with the same mean frequency, and can lie far from the usual one, which rests on the sound waves.", "Wavevectors q are in the reciprocal axes of the conventional cell.", "The remaining notes are on the crystal's structure and ground state.", "In our tests on oxides of divalent Mn or Ni, the gap in r²SCAN with a U was mostly too narrow, by up to 1.8 eV.", "r²SCAN+U can choose the wrong magnetic order, or give one to a crystal that really has none."], "structure": {"cell": {"a": 10.562, "b": 5.985, "c": 5.001, "beta": 111.04}, "sites": [["Mn", "4i", 0.2795, 0, 0.845], ["Ti", "2a", 0, 0, 0], ["Ti", "4h", 0, 0.2661, 0.5], ["O", "4i", 0.1042, 0, 0.413], ["O", "4i", 0.3953, 0, 0.5705], ["O", "8j", 0.1116, 0.2245, 0.9016]], "relaxed_in": "r²SCAN+U (U = 1.7 eV on Mn and 1.4 eV on Ti)", "starting_structure": "a calculated one from the Alexandria database"}, "values": {"has_imaginary_modes": false, "highest_frequency_cm-1": 731, "optical_frequencies_at_gamma_cm-1": [103, 141, 164, 169, 170, 170, 186, 192, 226, 226, 238, 254, 301, 306, 315, 316, 334, 393, 397, 414, 425, 439, 441, 445, 465, 480, 482, 520, 526, 570, 575, 589, 616, 647, 669, 691], "highest_longitudinal_frequency_at_gamma_cm-1": 722, "frequencies_at_zone_boundary_cm-1": {"q = (1, 0, 0)": [29, 48, 118, 122, 143, 145, 167, 168, 187, 190, 195, 224, 226, 235, 257, 279, 301, 320, 331, 368, 392, 394, 421, 426, 427, 439, 443, 452, 464, 506, 528, 533, 557, 604, 615, 653, 673, 697, 730], "q = (1, 0, 1/2)": [75, 97, 122, 129, 132, 154, 156, 162, 168, 200, 208, 233, 252, 262, 265, 292, 296, 298, 340, 349, 354, 382, 402, 426, 433, 443, 470, 482, 505, 509, 517, 538, 578, 588, 637, 658, 664, 697, 723], "q = (0, 0, 1/2)": [79, 108, 111, 114, 143, 148, 159, 159, 179, 182, 189, 229, 240, 258, 259, 292, 304, 321, 336, 338, 350, 379, 428, 432, 436, 438, 466, 476, 515, 525, 542, 548, 555, 580, 638, 651, 657, 694, 706], "q = (1/2, 1/2, 0)": [79, 97, 106, 112, 139, 152, 158, 169, 182, 193, 213, 236, 243, 251, 262, 272, 334, 340, 358, 366, 392, 392, 427, 437, 439, 448, 448, 456, 500, 502, 530, 550, 557, 595, 641, 660, 663, 680, 708], "q = (1/2, 1/2, 1/2)": [87, 108, 117, 125, 149, 150, 155, 165, 167, 208, 214, 231, 250, 285, 286, 299, 313, 331, 359, 366, 375, 387, 397, 406, 408, 439, 447, 471, 490, 500, 526, 548, 580, 588, 641, 651, 671, 688, 712]}, "dispersion_cm-1": {"(ζ, 0, 0)": {"ζ = 0": [0, 0, 0, 102, 141, 164, 169, 170, 170, 186, 225, 226, 238, 254, 284, 301, 306, 315, 316, 344, 393, 397, 414, 425, 439, 441, 446, 465, 480, 482, 526, 558, 575, 576, 589, 647, 669, 691, 711], "ζ = 1/2*": [32, 33, 116, 120, 123, 153, 162, 168, 169, 189, 209, 230, 230, 249, 276, 288, 310, 316, 328, 354, 392, 394, 415, 428, 434, 439, 439, 455, 475, 490, 526, 549, 568, 586, 605, 651, 671, 692, 725], "ζ = 1": [29, 48, 118, 122, 143, 145, 167, 168, 187, 190, 195, 224, 226, 235, 257, 279, 301, 320, 331, 368, 392, 394, 421, 426, 427, 439, 443, 452, 464, 506, 528, 533, 557, 604, 615, 653, 673, 697, 730]}, "(0, ζ, 0)": {"ζ = 0": [0, 0, 0, 102, 141, 165, 169, 170, 170, 186, 192, 226, 238, 254, 266, 301, 306, 315, 334, 393, 397, 408, 414, 439, 441, 445, 465, 480, 481, 520, 526, 570, 575, 589, 616, 631, 669, 691, 714], "ζ = 1/2*": [77, 79, 100, 127, 138, 148, 155, 174, 182, 205, 215, 237, 241, 248, 266, 273, 328, 345, 350, 368, 394, 394, 427, 435, 441, 448, 450, 457, 499, 511, 524, 539, 571, 591, 642, 659, 660, 677, 710], "ζ = 1": [29, 48, 118, 122, 143, 145, 167, 168, 187, 190, 195, 224, 226, 235, 257, 279, 301, 320, 331, 368, 392, 394, 421, 426, 427, 439, 443, 452, 464, 506, 528, 533, 557, 604, 615, 653, 673, 697, 730]}, "(0, 0, ζ)": {"ζ = 0": [0, 0, 0, 102, 147, 164, 169, 170, 170, 187, 193, 226, 238, 254, 301, 306, 313, 316, 323, 393, 397, 414, 425, 432, 439, 441, 445, 465, 482, 493, 526, 570, 575, 589, 615, 647, 669, 691, 718], "ζ = 1/4": [54, 66, 113, 126, 132, 146, 161, 164, 181, 187, 203, 217, 222, 259, 261, 306, 307, 321, 331, 366, 389, 395, 424, 425, 437, 448, 452, 469, 497, 508, 541, 558, 564, 588, 613, 653, 671, 688, 721], "ζ = 1/2": [79, 108, 111, 114, 143, 148, 159, 159, 179, 182, 189, 229, 240, 258, 259, 292, 304, 321, 336, 338, 350, 379, 428, 432, 436, 438, 466, 476, 515, 525, 542, 548, 555, 580, 638, 651, 657, 694, 706]}}, "density_of_states": {"bin_width_cm-1": 40, "percent_of_modes": [0, 2, 6, 9, 8, 7, 6, 6, 6, 7, 8, 7, 6, 5, 5, 3, 6, 5, 0]}, "mean_frequency_cm-1": 365, "mean_frequency_by_element_cm-1": {"Mn": 173, "Ti": 300, "O": 437}, "debye_temperature_of_the_mean_frequency_K": 700, "widest_gap_cm-1": 0, "zero_point_energy_meV_per_atom": 67.9, "vibrational_free_energy_meV_per_atom": {"50 K": 68, "100 K": 66, "200 K": 58, "298 K": 43, "600 K": -39, "1000 K": -204}, "vibrational_entropy_J_per_K_mol_atoms": {"50 K": 0.9, "100 K": 4.0, "200 K": 11.5, "298 K": 18.2, "600 K": 33.2, "1000 K": 45.3}, "isochoric_heat_capacity_J_per_K_mol_atoms": {"50 K": 2.3, "100 K": 7.1, "200 K": 14.8, "298 K": 18.9, "600 K": 23.1, "1000 K": 24.2}, "isochoric_specific_heat_at_298_K_J_per_g_K": 0.645, "mean_on_site_force_constant_N_per_m": {"Mn": 114, "Ti": 346, "O": 204}, "rms_displacement_along_one_axis_at_298_K_Å": {"Mn": 0.084, "Ti": 0.081, "O": 0.08}, "rms_displacement_along_one_axis_at_0_K_Å": {"Mn": 0.045, "Ti": 0.043, "O": 0.055}, "rms_displacement_by_axis_at_298_K_Å": {"Mn": {"a": 0.082, "b": 0.083, "c": 0.089}, "Ti": {"a": 0.091, "b": 0.073, "c": 0.076}, "O": {"a": 0.082, "b": 0.078, "c": 0.079}}}, "ground_state": {"method": "r²SCAN+U", "program": "dft", "energy_above_hull_meV_per_atom": 35, "magnetic_order": "antiferromagnetic"}, "notes_on_the_results": {"notes": ["For the interpolation, each force constant, apart from the dipoles' part, which is summed by Ewald's method, is shared among its pair's periodic images, with weights that fall as the seventh power of their distance, and the shares are then adjusted to meet Born and Huang's conditions of rotational invariance and zero stress. That leaves the modes at the superlattice's own wavevectors as they were calculated.", "The zone's boundary is listed only where a wave doubles the cell. The softest mode there has 42% of its kinetic energy on O, 39% on Ti and 19% on Mn, and moves the atoms mostly along c. O moves furthest.", "The spectrum has no gap wider than 6 cm⁻¹.", "The forces are those of its calculated antiferromagnetic order at 0 K.", "The dispersion's lines are in the reciprocal axes of the conventional cell, and run from Γ up to the wave that doubles the primitive cell. A point with * is interpolated, which is least sure for the lowest branches, and can make a real mode imaginary, or an imaginary one real. At ζ = 0 the longitudinal modes have their shift for that direction."]}, "run_times": {"this_property": ["r²SCAN+U single point, 150 runs (spin-polarised): from 31 s (26 atoms, 120 k-points) to 5.5 min (52 atoms, 60 k-points) on 16 vCPUs, summing to 5.0 h.", "PBEsol+U single point, 2 runs (26 atoms, spin-polarised): 18 s (32 k-points) and 2.5 min (160 k-points) on 4 vCPUs.", "PBEsol+U relaxation (26 atoms, 32 k-points, spin-polarised, 6 steps): 28 s on 4 vCPUs (AMD EPYC 9R45).", "PBEsol+U single point with band energies, 2 runs (26 atoms, 160 k-points, spin-polarised): 43 s (bands at 21 k-points) and 94 s (bands at 77 k-points) on 4 vCPUs.", "PBEsol+U DFPT permittivity and Born charges with their ground state (26 atoms, 64 k-points, further k-points of its own for the field's response, spin-polarised): 85 s on 16 vCPUs (AMD EPYC).", "phonopy, phonon spectrum and thermal properties from given force constants (13 atoms): 20 s on 4 vCPUs (Intel Xeon).", "phonopy, phonon spectrum and thermal properties from given force constants (13 atoms): 72 s on 1 vCPU (Intel Xeon).", "phonopy, phonon density of states from given force constants (13 atoms): 32 s on 1 vCPU (Intel Xeon).", "phonopy, phonon dispersion from given force constants (13 atoms): 1 s on 1 vCPU (Intel Xeon).", "Together these used 80 vCPU-hours."]}}